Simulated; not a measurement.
{"formula": "Nd3GaO6", "space_group": "Cmc2_1", "property": "Pockels effect", "method": {"name": "r²SCAN perturbation theory for χ⁽²⁾, the Raman tensors, the Born charges and the vibrations at Γ, in a clamped cell at 0 K and at low optical frequency", "program": "Our DFT code, with our own scripts for combining those by Veithen, Gonze and Ghosez's formula", "known_error": "In our tests on ten bulk crystals with gaps over 1.5 eV in r²SCAN, a main entry was typically 16% from the measured one and 0.6 to 1.3 times it, but three or four times off against films of AlN and GaN, and other entries were rougher."}, "notes": ["r is in Voigt's notation, with x, y and z along a, b and c. Symmetry gives the entries that aren't listed, and all change sign in the inverted crystal.", "Each largest value is over all polarisations of the light and directions of the field. The field's sense, which isn't given, is the one that makes r positive, and its parts' signs follow that.", "A field E changes the refractive index n by −n³rE/2.", "The tests that give the known error had no compound of Nd.", "The remaining notes are on the crystal's structure and ground state.", "Nd is calculated as trivalent, with its 4f electrons held in the core, so their moment and levels are left out. Its PAW file is pslibrary's, regenerated with an added f projector that was set by agreement with VASP.", "The gap in r²SCAN is usually too narrow, but the 4f levels that are left out, above all Pr's and Tb's, can really lie inside a wide gap, and make the real one narrower still."], "structure": {"cell": {"a": 9.224, "b": 11.56, "c": 5.605}, "sites": [["Nd", "4a", 0, 0.1041, 0], ["Nd", "8b", 0.1927, 0.3938, 0.0438], ["Ga", "4a", 0, 0.3081, 0.5778], ["O", "4a", 0, 0.285, 0.2524], ["O", "4a", 0, 0.4577, 0.7074], ["O", "8b", 0.1537, 0.2398, 0.7441], ["O", "8b", 0.1594, 0.0131, 0.2738]], "relaxed_in": "r²SCAN", "starting_structure": "a measured one from the Crystallography Open Database"}, "values": {"largest_r_pm_per_V": 2.0, "largest_n3r_pm_per_V": 16.4, "largest_n3r_over_the_permittivity_along_the_field_pm_per_V": 1.19, "of_the_largest_r": {"light_polarised": "along c", "field": "along c", "electrons_part_pm_per_V": 0.59, "ions_part_pm_per_V": 1.41, "clamped_permittivity_along_the_field": 13.8, "vibrations_that_give_most": [{"frequency_cm-1": 170, "part_pm_per_V": 1.01, "kinetic_energy": "53% on O, 27% on Ga and 20% on Nd"}, {"frequency_cm-1": 386, "part_pm_per_V": 0.69, "kinetic_energy": "87% on O and 12% on Ga"}, {"frequency_cm-1": 330, "part_pm_per_V": 0.61, "kinetic_energy": "88% on O"}]}, "r_pm_per_V": {"r33": 2.0, "r51": -1.33, "r23": -1.32, "r13": -1.22, "r42": -0.91}, "electrons_parts_pm_per_V": {"r33": 0.59, "r51": -0.38, "r23": -0.31, "r13": -0.39, "r42": -0.3}, "ions_parts_pm_per_V": {"r33": 1.41, "r51": -0.94, "r23": -1.01, "r13": -0.83, "r42": -0.61}, "refractive_indices_for_light_polarised": {"along a": 1.995, "along b": 1.987, "along c": 2.019}}, "ground_state": {"method": "r²SCAN", "program": "our DFT code", "energy_above_hull_meV_per_atom": 0, "magnetic_order_without_4f_moments": "none"}, "notes_on_the_results": {"notes": ["The electrons' response keeps r²SCAN's own gap, which is about 4.3 eV on its k-mesh, though a mesh can miss the band edges. The cell is clamped, as above its acoustic resonances, so the part that a piezoelectric strain adds is left out.", "The product n³r is largest for about the same light and field as r.", "The ratio of n³r to the clamped permittivity along the field is largest for about the same light and field as r."]}, "run_times": {"this_property": ["Our DFT code, r²SCAN DFPT Raman tensors and χ⁽²⁾ with their ground state (20 atoms, 3×3×3 k-mesh, 96-point k-mesh for the field's response in a reduced basis): 9.0 min on 16 vCPUs (AMD EPYC).", "Our DFT code, r²SCAN DFPT Γ-point phonons, permittivity and Born charges with their ground state (20 atoms, 36 k-points, 96-point k-mesh for the field's response in a reduced basis): 8.2 min on 16 vCPUs (AMD EPYC).", "Together these used 4.6 vCPU-hours."]}}